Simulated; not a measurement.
{"formula": "Cu2C5NH4SBr", "space_group": "Pc", "property": "effective masses", "method": {"name": "r²SCAN without spin–orbit coupling or phonons, as the bare bands' conductivity masses, averaged over each edge's carriers at 300 K", "program": "The DFT code and BoltzTraP2 26.3.1", "known_error": "In our tests against HSE06 with spin–orbit coupling, r²SCAN's mean masses were 8% off for the electrons of 12 semiconductors and 13% off for the holes of nine, which were mostly too light."}, "notes": ["A carrier's mass is the harmonic mean over directions.", "The distance to the next band is the least at one k-point, among the states within 0.1 eV of the edge.", "Coordinates of k are in the reciprocal axes of the conventional cell.", "The remaining notes are on the crystal's structure and ground state.", "r²SCAN binds monovalent Cu in halides too weakly against divalent Cu and the metal, by 0.3 to 0.5 eV for each Cu atom in our tests against measurement. So it makes the real CuCl, CuBr and CuI unstable, and halides with less Cu too stable.", "r²SCAN puts Cu's and Ag's filled d levels too high, so such a compound's gap is typically 0.6 to 1.1 eV too narrow, and can close."], "values": {"electron_mass_mₑ": 2.4, "electron_masses_by_direction_mₑ": {"at 2° from c": 2.0, "along b": 2.1, "at 2° from the normal to the bc plane": 3.7}, "electron_density_of_states_mass_mₑ": 2.4, "effective_density_of_conduction_states_at_300_K_per_cm3": 9.6e+19, "conduction_bottom_at": "zone-boundary point k = (0.5, 0.5, 0)", "distance_to_the_next_conduction_band_eV": 0.06, "hole_mass_mₑ": 1.2, "hole_masses_by_direction_mₑ": {"at 8° from a": 0.5, "at 8° from the normal to the ab plane": 2.2, "along b": 24}, "hole_density_of_states_mass_mₑ": 2.5, "effective_density_of_valence_states_at_300_K_per_cm3": 1e+20, "valence_top_at": "Γ", "distance_to_the_next_valence_band_eV": 0.01}, "structure": {"cell": {"a": 3.937, "b": 7.891, "c": 11.72, "beta": 94.22}, "sites": [["N", "2a", 0, 0.2384, 0], ["H", "2a", 0.173, 0.3768, 0.3935], ["H", "2a", 0.2015, 0.315, 0.8509], ["H", "2a", 0.7372, 0.4905, 0.2074], ["H", "2a", 0.7903, 0.1913, 0.1537], ["Cu", "2a", 0.0133, 0.0076, 0.4692], ["Cu", "2a", 0.4612, 0.1301, 0.6661], ["C", "2a", 0.084, 0.4689, 0.453], ["C", "2a", 0.1012, 0.3596, 0.9293], ["C", "2a", 0.8431, 0.4577, 0.1276], ["C", "2a", 0.8717, 0.2898, 0.0976], ["C", "2a", 0.9552, 0.417, 0.5552], ["S", "2a", 0.946, 0.2024, 0.5991], ["Br", "2a", 0.4595, 0.0547, 0.328]], "relaxed_in": "r²SCAN", "starting_structure": "a measured one from the Crystallography Open Database"}, "ground_state": {"method": "r²SCAN", "program": "dft", "energy_above_hull_meV_per_atom": 233, "magnetic_order": "none"}, "run_times": {"this_property": ["r²SCAN single point with band energies, 6 runs (28 atoms, 24 k-points): from 16 s (bands at 51 k-points) to 62 s (bands at 320 k-points) on 16 vCPUs (AMD EPYC), summing to 4.2 min.", "r²SCAN single point with band energies (28 atoms, 24 k-points, bands at 1 k-point): 19 s on 4 vCPUs (AMD EPYC).", "BoltzTraP2, band interpolation and Boltzmann transport (28 atoms, 6 bands, 593 irreducible k-points): 18 s on 4 vCPUs (Intel Xeon).", "Together these used 70 vCPU-minutes."]}}